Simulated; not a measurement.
{"series": "Core levels after adsorption of Hf(MeCp)2Me(OMe) on hydroxylated amorphous oxides", "what_changes": "the oxide", "about": "These values are gathered from the members' own records, and the series may have further members that aren't given here. A pair of members is compared in the methods that have both. The methods disagree on it if two put it in opposite orders, each by more than any stated margin, and it's otherwise too close to tell if one is within that margin. Signs are counted likewise. A percentage is null where the mean size is within the margin. Agreement between methods doesn't show that they're right.", "quantities": [{"quantity": "Hf 4f7/2 binding energy from the clean face's vacuum level, in eV", "methods_and_checks": ["Plane-wave PAW DFT in VASP 6.6.1, as the difference of total energies with and without a core hole, corrected on a surface for the hole's periodic images. Each functional takes the same structure, which r²SCAN+rVV10 in our DFT code relaxed, mostly from a learned potential's proposal. Each element's binding energies are tied to one measured line, so the functionals' agreement on their size shows little, and it's their changes between members that test them. The runs have a frozen core, and on our test molecules r²SCAN's 2p shifts of Al, Si, P and S were on average 6 to 7% larger than all-electron PySCF's, by up to 0.6 eV, and some metals' were off by as large a share or more. A small shift whose initial- and final-state parts nearly cancel can be off by a larger one. A member with unlike atoms of an element gives the sort that its note names. Unless the quantity names an element, that atom can be of another element from one member to the next, as the one that binds comes first. Outside metals each face has its own zero, its vacuum level, so a change of binding energy between faces includes that of their potentials, and spectra wouldn't show it as it stands. Members can differ in their site and coverage, and their own records have the known errors."], "members": [{"member": "amorphous Al₂O₃ with 7.2 OH per nm²", "note": "4f7/2 of Hf in Hf(MeCp)2Me(OMe), bonded to O and 11 C, and to O of the surface; its sort is unchecked against measurements", "r²SCAN": 20.77, "HSE06": 20.64, "PBEsol": 20.48}, {"member": "amorphous SiO₂ with 4.1 OH per nm²", "note": "4f7/2 of Hf in Hf(MeCp)2Me(OMe) (which has no bond to the surface), bonded to O and 11 C; its sort is unchecked against measurements", "r²SCAN": 21.31, "HSE06": 21.16, "PBEsol": 21.07}], "agreement": {"margin": 0.1, "all methods": {"on_each_member's_sign": {"agree": 2, "disagree": 0}, "on_each_pair's_order": {"agree": 1, "disagree": 0}}, "HSE06 against r²SCAN": {"on_each_member's_sign": {"agree": 2, "disagree": 0}, "on_each_pair's_order": {"agree": 1, "disagree": 0}, "mean_difference": -0.14, "mean_absolute_difference_as_percent_of_the_mean_size": 0.7, "mean_absolute_difference_in_changes_between_members_as_percent_of_their_mean_size": 3.7}, "PBEsol against r²SCAN": {"on_each_member's_sign": {"agree": 2, "disagree": 0}, "on_each_pair's_order": {"agree": 1, "disagree": 0}, "mean_difference": -0.265, "mean_absolute_difference_as_percent_of_the_mean_size": 1.3, "mean_absolute_difference_in_changes_between_members_as_percent_of_their_mean_size": 9.3}}}, {"quantity": "shift from free Hf(MeCp)2Me(OMe)'s Hf bonded to O and 11 C, in eV", "methods_and_checks": ["Plane-wave PAW DFT in VASP 6.6.1, as the difference of total energies with and without a core hole, corrected on a surface for the hole's periodic images. Each functional takes the same structure, which r²SCAN+rVV10 in our DFT code relaxed, mostly from a learned potential's proposal. Each element's binding energies are tied to one measured line, so the functionals' agreement on their size shows little, and it's their changes between members that test them. The runs have a frozen core, and on our test molecules r²SCAN's 2p shifts of Al, Si, P and S were on average 6 to 7% larger than all-electron PySCF's, by up to 0.6 eV, and some metals' were off by as large a share or more. A small shift whose initial- and final-state parts nearly cancel can be off by a larger one. A member with unlike atoms of an element gives the sort that its note names. Unless the quantity names an element, that atom can be of another element from one member to the next, as the one that binds comes first. Outside metals each face has its own zero, its vacuum level, so a change of binding energy between faces includes that of their potentials, and spectra wouldn't show it as it stands. Members can differ in their site and coverage, and their own records have the known errors."], "members": [{"member": "amorphous Al₂O₃ with 7.2 OH per nm²", "note": "4f7/2 of Hf in Hf(MeCp)2Me(OMe), bonded to O and 11 C, and to O of the surface; counted from free Hf(MeCp)2Me(OMe)'s Hf bonded to O and 11 C; its sort is unchecked against measurements", "r²SCAN": -0.06, "HSE06": -0.05, "PBEsol": -0.13}, {"member": "amorphous SiO₂ with 4.1 OH per nm²", "note": "4f7/2 of Hf in Hf(MeCp)2Me(OMe) (which has no bond to the surface), bonded to O and 11 C; counted from free Hf(MeCp)2Me(OMe)'s Hf bonded to O and 11 C; its sort is unchecked against measurements", "r²SCAN": 0.48, "HSE06": 0.47, "PBEsol": 0.46}], "agreement": {"margin": 0.1, "all methods": {"on_each_member's_sign": {"agree": 1, "disagree": 0, "too_close_to_tell": 1}, "on_each_pair's_order": {"agree": 1, "disagree": 0}}, "HSE06 against r²SCAN": {"on_each_member's_sign": {"agree": 1, "disagree": 0, "too_close_to_tell": 1}, "on_each_pair's_order": {"agree": 1, "disagree": 0}, "mean_difference": 0.0, "mean_absolute_difference_as_percent_of_the_mean_size": 3.7, "mean_absolute_difference_in_changes_between_members_as_percent_of_their_mean_size": 3.7}, "PBEsol against r²SCAN": {"on_each_member's_sign": {"agree": 1, "disagree": 0, "too_close_to_tell": 1}, "on_each_pair's_order": {"agree": 1, "disagree": 0}, "mean_difference": -0.045, "mean_absolute_difference_as_percent_of_the_mean_size": 16.7, "mean_absolute_difference_in_changes_between_members_as_percent_of_their_mean_size": 9.3}}}, {"quantity": "O 1s binding energy from the clean face's vacuum level, in eV", "methods_and_checks": ["Plane-wave PAW DFT in VASP 6.6.1, as the difference of total energies with and without a core hole, corrected on a surface for the hole's periodic images. Each functional takes the same structure, which r²SCAN+rVV10 in our DFT code relaxed, mostly from a learned potential's proposal. Each element's binding energies are tied to one measured line, so the functionals' agreement on their size shows little, and it's their changes between members that test them. The runs have a frozen core, and on our test molecules r²SCAN's 2p shifts of Al, Si, P and S were on average 6 to 7% larger than all-electron PySCF's, by up to 0.6 eV, and some metals' were off by as large a share or more. A small shift whose initial- and final-state parts nearly cancel can be off by a larger one. A member with unlike atoms of an element gives the sort that its note names. Unless the quantity names an element, that atom can be of another element from one member to the next, as the one that binds comes first. Outside metals each face has its own zero, its vacuum level, so a change of binding energy between faces includes that of their potentials, and spectra wouldn't show it as it stands. Members can differ in their site and coverage, and their own records have the known errors."], "members": [{"member": "amorphous Al₂O₃ with 7.2 OH per nm²", "note": "1s of O in Hf(MeCp)2Me(OMe), bonded to C and Hf, and to Al of the surface; its sort is unchecked against measurements", "r²SCAN": 536.74, "HSE06": 536.7, "PBEsol": 536.82}, {"member": "amorphous SiO₂ with 4.1 OH per nm²", "note": "1s of O in Hf(MeCp)2Me(OMe) (which has no bond to the surface), bonded to C and Hf; its sort is unchecked against measurements", "r²SCAN": 537.09, "HSE06": 537.01, "PBEsol": 537.24}], "agreement": {"margin": 0.1, "all methods": {"on_each_member's_sign": {"agree": 2, "disagree": 0}, "on_each_pair's_order": {"agree": 1, "disagree": 0}}, "HSE06 against r²SCAN": {"on_each_member's_sign": {"agree": 2, "disagree": 0}, "on_each_pair's_order": {"agree": 1, "disagree": 0}, "mean_difference": -0.06, "mean_absolute_difference_as_percent_of_the_mean_size": 0.0, "mean_absolute_difference_in_changes_between_members_as_percent_of_their_mean_size": 11.4}, "PBEsol against r²SCAN": {"on_each_member's_sign": {"agree": 2, "disagree": 0}, "on_each_pair's_order": {"agree": 1, "disagree": 0}, "mean_difference": 0.115, "mean_absolute_difference_as_percent_of_the_mean_size": 0.0, "mean_absolute_difference_in_changes_between_members_as_percent_of_their_mean_size": 20.0}}}, {"quantity": "shift from free Hf(MeCp)2Me(OMe)'s O bonded to C and Hf, in eV", "methods_and_checks": ["Plane-wave PAW DFT in VASP 6.6.1, as the difference of total energies with and without a core hole, corrected on a surface for the hole's periodic images. Each functional takes the same structure, which r²SCAN+rVV10 in our DFT code relaxed, mostly from a learned potential's proposal. Each element's binding energies are tied to one measured line, so the functionals' agreement on their size shows little, and it's their changes between members that test them. The runs have a frozen core, and on our test molecules r²SCAN's 2p shifts of Al, Si, P and S were on average 6 to 7% larger than all-electron PySCF's, by up to 0.6 eV, and some metals' were off by as large a share or more. A small shift whose initial- and final-state parts nearly cancel can be off by a larger one. A member with unlike atoms of an element gives the sort that its note names. Unless the quantity names an element, that atom can be of another element from one member to the next, as the one that binds comes first. Outside metals each face has its own zero, its vacuum level, so a change of binding energy between faces includes that of their potentials, and spectra wouldn't show it as it stands. Members can differ in their site and coverage, and their own records have the known errors."], "members": [{"member": "amorphous Al₂O₃ with 7.2 OH per nm²", "note": "1s of O in Hf(MeCp)2Me(OMe), bonded to C and Hf, and to Al of the surface; counted from free Hf(MeCp)2Me(OMe)'s O bonded to C and Hf; its sort is unchecked against measurements", "r²SCAN": 0.3, "HSE06": 0.35, "PBEsol": 0.2}, {"member": "amorphous SiO₂ with 4.1 OH per nm²", "note": "1s of O in Hf(MeCp)2Me(OMe) (which has no bond to the surface), bonded to C and Hf; counted from free Hf(MeCp)2Me(OMe)'s O bonded to C and Hf; its sort is unchecked against measurements", "r²SCAN": 0.65, "HSE06": 0.66, "PBEsol": 0.62}], "agreement": {"margin": 0.1, "all methods": {"on_each_member's_sign": {"agree": 2, "disagree": 0}, "on_each_pair's_order": {"agree": 1, "disagree": 0}}, "HSE06 against r²SCAN": {"on_each_member's_sign": {"agree": 2, "disagree": 0}, "on_each_pair's_order": {"agree": 1, "disagree": 0}, "mean_difference": 0.03, "mean_absolute_difference_as_percent_of_the_mean_size": 6.3, "mean_absolute_difference_in_changes_between_members_as_percent_of_their_mean_size": 11.4}, "PBEsol against r²SCAN": {"on_each_member's_sign": {"agree": 2, "disagree": 0}, "on_each_pair's_order": {"agree": 1, "disagree": 0}, "mean_difference": -0.065, "mean_absolute_difference_as_percent_of_the_mean_size": 13.7, "mean_absolute_difference_in_changes_between_members_as_percent_of_their_mean_size": 20.0}}}, {"quantity": "C 1s binding energy from the clean face's vacuum level, in eV", "methods_and_checks": ["Plane-wave PAW DFT in VASP 6.6.1, as the difference of total energies with and without a core hole, corrected on a surface for the hole's periodic images. Each functional takes the same structure, which r²SCAN+rVV10 in our DFT code relaxed, mostly from a learned potential's proposal. Each element's binding energies are tied to one measured line, so the functionals' agreement on their size shows little, and it's their changes between members that test them. The runs have a frozen core, and on our test molecules r²SCAN's 2p shifts of Al, Si, P and S were on average 6 to 7% larger than all-electron PySCF's, by up to 0.6 eV, and some metals' were off by as large a share or more. A small shift whose initial- and final-state parts nearly cancel can be off by a larger one. A member with unlike atoms of an element gives the sort that its note names. Unless the quantity names an element, that atom can be of another element from one member to the next, as the one that binds comes first. Outside metals each face has its own zero, its vacuum level, so a change of binding energy between faces includes that of their potentials, and spectra wouldn't show it as it stands. Members can differ in their site and coverage, and their own records have the known errors."], "members": [{"member": "amorphous Al₂O₃ with 7.2 OH per nm²", "note": "1s of C in Hf(MeCp)2Me(OMe), bonded to H, 2 C and Hf; its sort is unchecked against measurements", "r²SCAN": 289.42, "HSE06": 289.5, "PBEsol": 289.45}, {"member": "amorphous SiO₂ with 4.1 OH per nm²", "note": "1s of C in Hf(MeCp)2Me(OMe) (which has no bond to the surface), bonded to H, 2 C and Hf; its sort is unchecked against measurements", "r²SCAN": 290.01, "HSE06": 290.08, "PBEsol": 290.07}], "agreement": {"margin": 0.1, "all methods": {"on_each_member's_sign": {"agree": 2, "disagree": 0}, "on_each_pair's_order": {"agree": 1, "disagree": 0}}, "HSE06 against r²SCAN": {"on_each_member's_sign": {"agree": 2, "disagree": 0}, "on_each_pair's_order": {"agree": 1, "disagree": 0}, "mean_difference": 0.075, "mean_absolute_difference_as_percent_of_the_mean_size": 0.0, "mean_absolute_difference_in_changes_between_members_as_percent_of_their_mean_size": 1.7}, "PBEsol against r²SCAN": {"on_each_member's_sign": {"agree": 2, "disagree": 0}, "on_each_pair's_order": {"agree": 1, "disagree": 0}, "mean_difference": 0.045, "mean_absolute_difference_as_percent_of_the_mean_size": 0.0, "mean_absolute_difference_in_changes_between_members_as_percent_of_their_mean_size": 5.1}}}, {"quantity": "shift from free Hf(MeCp)2Me(OMe)'s C bonded to H, 2 C and Hf, in eV", "methods_and_checks": ["Plane-wave PAW DFT in VASP 6.6.1, as the difference of total energies with and without a core hole, corrected on a surface for the hole's periodic images. Each functional takes the same structure, which r²SCAN+rVV10 in our DFT code relaxed, mostly from a learned potential's proposal. Each element's binding energies are tied to one measured line, so the functionals' agreement on their size shows little, and it's their changes between members that test them. The runs have a frozen core, and on our test molecules r²SCAN's 2p shifts of Al, Si, P and S were on average 6 to 7% larger than all-electron PySCF's, by up to 0.6 eV, and some metals' were off by as large a share or more. A small shift whose initial- and final-state parts nearly cancel can be off by a larger one. A member with unlike atoms of an element gives the sort that its note names. Unless the quantity names an element, that atom can be of another element from one member to the next, as the one that binds comes first. Outside metals each face has its own zero, its vacuum level, so a change of binding energy between faces includes that of their potentials, and spectra wouldn't show it as it stands. Members can differ in their site and coverage, and their own records have the known errors."], "members": [{"member": "amorphous Al₂O₃ with 7.2 OH per nm²", "note": "1s of C in Hf(MeCp)2Me(OMe), bonded to H, 2 C and Hf; counted from free Hf(MeCp)2Me(OMe)'s C bonded to H, 2 C and Hf (the mean of 8 such atoms, at 289.80 eV in r²SCAN, which lie from 289.61 to 289.94); its sort is unchecked against measurements", "r²SCAN": -0.38, "HSE06": -0.38, "PBEsol": -0.44}, {"member": "amorphous SiO₂ with 4.1 OH per nm²", "note": "1s of C in Hf(MeCp)2Me(OMe) (which has no bond to the surface), bonded to H, 2 C and Hf; counted from free Hf(MeCp)2Me(OMe)'s C bonded to H, 2 C and Hf (the mean of 8 such atoms, at 289.80 eV in r²SCAN, which lie from 289.61 to 289.94); its sort is unchecked against measurements", "r²SCAN": 0.21, "HSE06": 0.2, "PBEsol": 0.17}], "agreement": {"margin": 0.1, "all methods": {"on_each_member's_sign": {"agree": 2, "disagree": 0}, "on_each_pair's_order": {"agree": 1, "disagree": 0}}, "HSE06 against r²SCAN": {"on_each_member's_sign": {"agree": 2, "disagree": 0}, "on_each_pair's_order": {"agree": 1, "disagree": 0}, "mean_difference": -0.005, "mean_absolute_difference_as_percent_of_the_mean_size": 1.7, "mean_absolute_difference_in_changes_between_members_as_percent_of_their_mean_size": 1.7}, "PBEsol against r²SCAN": {"on_each_member's_sign": {"agree": 2, "disagree": 0}, "on_each_pair's_order": {"agree": 1, "disagree": 0}, "mean_difference": -0.05, "mean_absolute_difference_as_percent_of_the_mean_size": 16.9, "mean_absolute_difference_in_changes_between_members_as_percent_of_their_mean_size": 3.4}}}, {"quantity": "shift from free Hf(MeCp)2Me(OMe)'s C bonded to 3 H and O, in eV", "methods_and_checks": ["Plane-wave PAW DFT in VASP 6.6.1, as the difference of total energies with and without a core hole, corrected on a surface for the hole's periodic images. Each functional takes the same structure, which r²SCAN+rVV10 in our DFT code relaxed, mostly from a learned potential's proposal. Each element's binding energies are tied to one measured line, so the functionals' agreement on their size shows little, and it's their changes between members that test them. The runs have a frozen core, and on our test molecules r²SCAN's 2p shifts of Al, Si, P and S were on average 6 to 7% larger than all-electron PySCF's, by up to 0.6 eV, and some metals' were off by as large a share or more. A small shift whose initial- and final-state parts nearly cancel can be off by a larger one. A member with unlike atoms of an element gives the sort that its note names. Unless the quantity names an element, that atom can be of another element from one member to the next, as the one that binds comes first. Outside metals each face has its own zero, its vacuum level, so a change of binding energy between faces includes that of their potentials, and spectra wouldn't show it as it stands. Members can differ in their site and coverage, and their own records have the known errors."], "members": [{"member": "amorphous Al₂O₃ with 7.2 OH per nm²", "note": "1s of C in Hf(MeCp)2Me(OMe), bonded to 3 H and O; counted from free Hf(MeCp)2Me(OMe)'s C bonded to 3 H and O; its sort is unchecked against measurements", "r²SCAN": -0.3, "HSE06": -0.27, "PBEsol": -0.38}, {"member": "amorphous SiO₂ with 4.1 OH per nm²", "note": "1s of C in Hf(MeCp)2Me(OMe) (which has no bond to the surface), bonded to 3 H and O; counted from free Hf(MeCp)2Me(OMe)'s C bonded to 3 H and O; its sort is unchecked against measurements", "r²SCAN": 0.12, "HSE06": 0.12, "PBEsol": 0.08}], "agreement": {"margin": 0.1, "all methods": {"on_each_member's_sign": {"agree": 1, "disagree": 0, "too_close_to_tell": 1}, "on_each_pair's_order": {"agree": 1, "disagree": 0}}, "HSE06 against r²SCAN": {"on_each_member's_sign": {"agree": 2, "disagree": 0}, "on_each_pair's_order": {"agree": 1, "disagree": 0}, "mean_difference": 0.015, "mean_absolute_difference_as_percent_of_the_mean_size": 7.1, "mean_absolute_difference_in_changes_between_members_as_percent_of_their_mean_size": 7.1}, "PBEsol against r²SCAN": {"on_each_member's_sign": {"agree": 1, "disagree": 0, "too_close_to_tell": 1}, "on_each_pair's_order": {"agree": 1, "disagree": 0}, "mean_difference": -0.06, "mean_absolute_difference_as_percent_of_the_mean_size": 28.6, "mean_absolute_difference_in_changes_between_members_as_percent_of_their_mean_size": 9.5}}}, {"quantity": "shift from free Hf(MeCp)2Me(OMe)'s C bonded to 3 C and Hf, in eV", "methods_and_checks": ["Plane-wave PAW DFT in VASP 6.6.1, as the difference of total energies with and without a core hole, corrected on a surface for the hole's periodic images. Each functional takes the same structure, which r²SCAN+rVV10 in our DFT code relaxed, mostly from a learned potential's proposal. Each element's binding energies are tied to one measured line, so the functionals' agreement on their size shows little, and it's their changes between members that test them. The runs have a frozen core, and on our test molecules r²SCAN's 2p shifts of Al, Si, P and S were on average 6 to 7% larger than all-electron PySCF's, by up to 0.6 eV, and some metals' were off by as large a share or more. A small shift whose initial- and final-state parts nearly cancel can be off by a larger one. A member with unlike atoms of an element gives the sort that its note names. Unless the quantity names an element, that atom can be of another element from one member to the next, as the one that binds comes first. Outside metals each face has its own zero, its vacuum level, so a change of binding energy between faces includes that of their potentials, and spectra wouldn't show it as it stands. Members can differ in their site and coverage, and their own records have the known errors."], "members": [{"member": "amorphous Al₂O₃ with 7.2 OH per nm²", "note": "1s of C in Hf(MeCp)2Me(OMe), bonded to 3 C and Hf; counted from free Hf(MeCp)2Me(OMe)'s C bonded to 3 C and Hf; its sort is unchecked against measurements", "r²SCAN": -0.42, "HSE06": -0.42, "PBEsol": -0.46}, {"member": "amorphous SiO₂ with 4.1 OH per nm²", "note": "1s of C in Hf(MeCp)2Me(OMe) (which has no bond to the surface), bonded to 3 C and Hf; counted from free Hf(MeCp)2Me(OMe)'s C bonded to 3 C and Hf; its sort is unchecked against measurements", "r²SCAN": 0.23, "HSE06": 0.22, "PBEsol": 0.22}], "agreement": {"margin": 0.1, "all methods": {"on_each_member's_sign": {"agree": 2, "disagree": 0}, "on_each_pair's_order": {"agree": 1, "disagree": 0}}, "HSE06 against r²SCAN": {"on_each_member's_sign": {"agree": 2, "disagree": 0}, "on_each_pair's_order": {"agree": 1, "disagree": 0}, "mean_difference": -0.005, "mean_absolute_difference_as_percent_of_the_mean_size": 1.5, "mean_absolute_difference_in_changes_between_members_as_percent_of_their_mean_size": 1.5}, "PBEsol against r²SCAN": {"on_each_member's_sign": {"agree": 2, "disagree": 0}, "on_each_pair's_order": {"agree": 1, "disagree": 0}, "mean_difference": -0.025, "mean_absolute_difference_as_percent_of_the_mean_size": 7.7, "mean_absolute_difference_in_changes_between_members_as_percent_of_their_mean_size": 4.6}}}, {"quantity": "shift from free Hf(MeCp)2Me(OMe)'s C bonded to 3 H and Hf, in eV", "methods_and_checks": ["Plane-wave PAW DFT in VASP 6.6.1, as the difference of total energies with and without a core hole, corrected on a surface for the hole's periodic images. Each functional takes the same structure, which r²SCAN+rVV10 in our DFT code relaxed, mostly from a learned potential's proposal. Each element's binding energies are tied to one measured line, so the functionals' agreement on their size shows little, and it's their changes between members that test them. The runs have a frozen core, and on our test molecules r²SCAN's 2p shifts of Al, Si, P and S were on average 6 to 7% larger than all-electron PySCF's, by up to 0.6 eV, and some metals' were off by as large a share or more. A small shift whose initial- and final-state parts nearly cancel can be off by a larger one. A member with unlike atoms of an element gives the sort that its note names. Unless the quantity names an element, that atom can be of another element from one member to the next, as the one that binds comes first. Outside metals each face has its own zero, its vacuum level, so a change of binding energy between faces includes that of their potentials, and spectra wouldn't show it as it stands. Members can differ in their site and coverage, and their own records have the known errors."], "members": [{"member": "amorphous Al₂O₃ with 7.2 OH per nm²", "note": "1s of C in Hf(MeCp)2Me(OMe), bonded to 3 H and Hf; counted from free Hf(MeCp)2Me(OMe)'s C bonded to 3 H and Hf; its sort is unchecked against measurements", "r²SCAN": -0.47, "HSE06": -0.46, "PBEsol": -0.5}, {"member": "amorphous SiO₂ with 4.1 OH per nm²", "note": "1s of C in Hf(MeCp)2Me(OMe) (which has no bond to the surface), bonded to 3 H and Hf; counted from free Hf(MeCp)2Me(OMe)'s C bonded to 3 H and Hf; its sort is unchecked against measurements", "r²SCAN": 0.37, "HSE06": 0.35, "PBEsol": 0.34}], "agreement": {"margin": 0.1, "all methods": {"on_each_member's_sign": {"agree": 2, "disagree": 0}, "on_each_pair's_order": {"agree": 1, "disagree": 0}}, "HSE06 against r²SCAN": {"on_each_member's_sign": {"agree": 2, "disagree": 0}, "on_each_pair's_order": {"agree": 1, "disagree": 0}, "mean_difference": -0.005, "mean_absolute_difference_as_percent_of_the_mean_size": 3.6, "mean_absolute_difference_in_changes_between_members_as_percent_of_their_mean_size": 3.6}, "PBEsol against r²SCAN": {"on_each_member's_sign": {"agree": 2, "disagree": 0}, "on_each_pair's_order": {"agree": 1, "disagree": 0}, "mean_difference": -0.03, "mean_absolute_difference_as_percent_of_the_mean_size": 7.1, "mean_absolute_difference_in_changes_between_members_as_percent_of_their_mean_size": 0.0}}}, {"quantity": "shift from free Hf(MeCp)2Me(OMe)'s C bonded to 3 H and C, in eV", "methods_and_checks": ["Plane-wave PAW DFT in VASP 6.6.1, as the difference of total energies with and without a core hole, corrected on a surface for the hole's periodic images. Each functional takes the same structure, which r²SCAN+rVV10 in our DFT code relaxed, mostly from a learned potential's proposal. Each element's binding energies are tied to one measured line, so the functionals' agreement on their size shows little, and it's their changes between members that test them. The runs have a frozen core, and on our test molecules r²SCAN's 2p shifts of Al, Si, P and S were on average 6 to 7% larger than all-electron PySCF's, by up to 0.6 eV, and some metals' were off by as large a share or more. A small shift whose initial- and final-state parts nearly cancel can be off by a larger one. A member with unlike atoms of an element gives the sort that its note names. Unless the quantity names an element, that atom can be of another element from one member to the next, as the one that binds comes first. Outside metals each face has its own zero, its vacuum level, so a change of binding energy between faces includes that of their potentials, and spectra wouldn't show it as it stands. Members can differ in their site and coverage, and their own records have the known errors."], "members": [{"member": "amorphous Al₂O₃ with 7.2 OH per nm²", "note": "1s of C in Hf(MeCp)2Me(OMe), bonded to 3 H and C; counted from free Hf(MeCp)2Me(OMe)'s C bonded to 3 H and C; its sort is unchecked against measurements", "r²SCAN": -0.48, "HSE06": -0.46, "PBEsol": -0.52}, {"member": "amorphous SiO₂ with 4.1 OH per nm²", "note": "1s of C in Hf(MeCp)2Me(OMe) (which has no bond to the surface), bonded to 3 H and C; counted from free Hf(MeCp)2Me(OMe)'s C bonded to 3 H and C; its sort is unchecked against measurements", "r²SCAN": -0.07, "HSE06": -0.07, "PBEsol": -0.11}], "agreement": {"margin": 0.1, "all methods": {"on_each_member's_sign": {"agree": 1, "disagree": 0, "too_close_to_tell": 1}, "on_each_pair's_order": {"agree": 1, "disagree": 0}}, "HSE06 against r²SCAN": {"on_each_member's_sign": {"agree": 1, "disagree": 0, "too_close_to_tell": 1}, "on_each_pair's_order": {"agree": 1, "disagree": 0}, "mean_difference": 0.01, "mean_absolute_difference_as_percent_of_the_mean_size": 3.6, "mean_absolute_difference_in_changes_between_members_as_percent_of_their_mean_size": 4.9}, "PBEsol against r²SCAN": {"on_each_member's_sign": {"agree": 1, "disagree": 0, "too_close_to_tell": 1}, "on_each_pair's_order": {"agree": 1, "disagree": 0}, "mean_difference": -0.04, "mean_absolute_difference_as_percent_of_the_mean_size": 14.5, "mean_absolute_difference_in_changes_between_members_as_percent_of_their_mean_size": 0.0}}}]}